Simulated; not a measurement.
{"fragment": "MoO3", "formula": "MoO3", "face": "Mo(111)", "about": "Part of a network of reactions for the thermal atomic layer deposition of Mo on itself. The slab was cut from the crystal at rev-vdW-DF2's lattice (a = 3.149 Å), and is 9.7 Å thick, with its lowest 50% of atoms held. In rev-vdW-DF2 its surface energy is 8% above that of the lowest face that was tried, (110). In rev-vdW-DF2's tests of this slab with Cl, CO and an adatom, a finer k-mesh than the energies' moved an energy of adsorption by up to 0.03 eV (1.5%), a wider cell (where the site was the same) by 0.010 eV (0.6%), and more held layers by 0.06 eV (3.7%), where the percentages are of those energies' mean size.", "method": "Plane-wave PAW DFT. rev-vdW-DF2 made the structures and vibrations, from starts that learned potentials proposed, and r²SCAN+rVV10, optB88-vdW and RPBE are single points on those structures. optB88-vdW is close kin to rev-vdW-DF2, so their agreement shows little, and RPBE has no dispersion, so it binds large fragments too weakly. A star marks what is adsorbed. Each fragment is alone in its cell on a clean face, where a film that grows is crowded and rough. Energies are electronic, with no zero-point energy unless they say so. The slab is Mo84, with its lowest 42 atoms held, in a cell of 1.20 nm² by 25 Å, with a dipole correction. Its k-mesh is 2×2 shifted for structures and 3×3 shifted for energies, which are extrapolated from a Gaussian smearing of 0.2 eV. Each energy had a search for lower electronic states. rev-vdW-DF2's also tested for a magnet, and the other methods have spin only where it found one. Free molecules and solids were relaxed in rev-vdW-DF2 too, in cells and meshes of their own, and each method has one cutoff for them and the slab. Atoms count as bonded within 1.22 times the sum of their covalent radii plus 0.1 Å, and hollows of different stacking aren't told apart. Wavenumbers are with the slab held still, so by the reduced mass the stretch of a bond to one of its atoms is too low, by up to about half where that atom is much the lighter.", "search": "The learned potential PET-MAD relaxed 112 starts, which were made by docking it at random sites. It then tried 64 changes to the lowest. Another learned potential relaxed 144 more starts. DFT relaxed 5 of the proposed structures.", "known_errors": ["Against 9 binding energies of H, O and small molecules on Ru, Rh and Ir, derived from measurements, the mean absolute error was 0.33 eV (29% of the mean size) in rev-vdW-DF2, 0.49 (43%) in r²SCAN+rVV10, 0.33 (29%) in optB88-vdW and 0.29 (25%) in RPBE. In rev-vdW-DF2, all of them were too strong. RPBE's error is mostly that of NH₃ and two alkanes, which it binds too weakly or not at all. In rev-vdW-DF2, 7 differences between them of over 0.2 eV (0.61 on average) were 25% off, and 100% had the right sign. So rev-vdW-DF2 missed our pass mark (0.2 eV and 25%, with differences under 50% off and 85% right in sign). Trends between faces are barely tested. No measured case had a halogen, a precursor or a large ligand, or was on Mo or a compound.", "In all 26 whole reactions that were checked against tabulated enthalpies (of metal halides, carbonyls and RuO₄), all four methods put the way from the gaseous precursor to the film too far uphill, by a mean 1.6 to 1.9 eV a molecule (47% to 57% of the mean size). Their spread doesn't show this error, and how it's shared among the steps is unknown.", "A random 75 early fragments were searched again, about three times as hard and from another seed. In rev-vdW-DF2 that found a state over 0.1 eV lower (3% of a mean formation energy) in 6 of them, by at most 0.8 eV. The larger ones among them had had about 50 to 65 starts on PET-MAD, where later ones have 112."], "adsorption_energy_eV": {"reaction": "MoO3(g) → MoO3*", "rev-vdW-DF2": -7.74, "r²SCAN+rVV10": -8.36, "optB88-vdW": -7.78, "RPBE": -6.56, "range": "1.80 eV, 24% of their mean size (0.62 eV without RPBE)", "signs": "agree"}, "formation_energy_eV": {"reaction": "Mo(solid) + 3 H2O(g) → MoO3* + 3 H2(g)", "rev-vdW-DF2": -4.69, "r²SCAN+rVV10": -4.85, "optB88-vdW": -5.05, "RPBE": -4.02, "range": "1.03 eV, 22% of their mean size (0.36 eV without RPBE)", "signs": "agree"}, "desorption": {"about": "Whole, by detailed balance with an ideal gas, assuming that every collision sticks with no barrier, on 15 sites a nm². It may react sooner. The adsorbate's atoms vibrate harmonically on a rigid slab, with imaginary modes and those under 50 cm⁻¹ raised to that, which understates the entropy of what is loosely bound.", "°C": [200, 300, 400], "rev-vdW-DF2_zero_point_change_on_adsorbing_eV": 0.04, "free_energy_of_adsorption_at_10_Pa_eV": {"rev-vdW-DF2": [-6.31, -6.02, -5.74], "r²SCAN+rVV10": [-6.93, -6.64, -6.36], "optB88-vdW": [-6.35, -6.06, -5.78], "RPBE": [-5.13, -4.84, -4.56]}, "log10_rate_constant_per_s": {"rev-vdW-DF2": [-63.4, -49.2, -39.2], "r²SCAN+rVV10": [-70.0, -54.6, -43.8], "optB88-vdW": [-63.8, -49.5, -39.5], "RPBE": [-50.8, -38.8, -30.4], "range": [19.2, 15.8, 13.4], "range_without_RPBE": [6.6, 5.4, 4.6]}}, "in_rev-vdW-DF2": {"bonded": "Mo to 4 Mo; O to 1 Mo (×3)", "bonds_to_the_slab_Å": {"Mo1–Mo(s)": [2.47, 2.98, 2.98, 2.99], "O2–Mo(s)": [1.96], "O3–Mo(s)": [1.96], "O4–Mo(s)": [1.96]}, "own_bonds_Å": {"Mo1–O2": 1.86, "Mo1–O3": 1.86, "Mo1–O4": 1.86}, "bader_charge_e": -1.41, "bader_charges_e": {"Mo1": 1.62, "O2": -1.01, "O3": -1.01, "O4": -1.01}, "work_function_eV": {"clean": 4.27, "with_it": 4.69}, "d_band_centre_of_the_bonded_atoms_when_clean_eV": -0.12, "largest_move_of_a_slab_atom_Å": 0.18, "wavenumbers_cm-1": "122 122 159 215 235 235 441 441 498 645 646 654", "poses_and_their_eV_above_it_on_the_structures_mesh": [["Mo to 4 Mo; O to 1 Mo (×3)", 0.0], ["Mo to 7 Mo; O to 1 Mo (×3)", 0.13], ["Mo to 7 Mo; O to 2 Mo; O to 1 Mo (×2)", 0.22], ["Mo to 7 Mo; O to 1 Mo (×2); O to 2 Mo", 0.22], ["Mo to 7 Mo; O to 2 Mo (×2); O to 1 Mo", 0.24]], "structure_Å": "Mo1 0.00 0.00 1.68; O2 1.20 1.39 1.99; O3 0.59 -1.73 2.00; O4 -1.80 0.35 2.00; Mo(s) 0.00 -0.01 -0.79; Mo(s) 1.69 1.95 0.18; Mo(s) -2.53 0.49 0.18; Mo(s) 0.84 -2.44 0.18"}, "run_times": ["a search for a fragment's poses with the learned potential PET-MAD (88 atoms): 417 s on 16 vCPUs (Intel Xeon).", "relaxations with a learned potential, and not DFT (88 atoms): 19 s on one shared H100.", "rev-vdW-DF2 relaxation of a slab, 6 runs (84 to 88 atoms): 71 to 651 s each on 16 vCPUs (AMD EPYC, Intel Xeon).", "rev-vdW-DF2 single point on a slab, with a search for lower electronic states, 3 runs (84 to 88 atoms): 55 to 1,028 s each on 16 vCPUs (AMD EPYC, Intel Xeon).", "r²SCAN+rVV10 single point on a slab, with a search for lower electronic states, 2 runs (84 to 88 atoms): 183 to 435 s each on 16 vCPUs (AMD EPYC, Intel Xeon).", "optB88-vdW single point on a slab, with a search for lower electronic states, 2 runs (84 to 88 atoms): 81 to 82 s each on 16 vCPUs (AMD EPYC, Intel Xeon).", "RPBE single point on a slab, with a search for lower electronic states, 2 runs (84 to 88 atoms): 53 to 168 s each on 16 vCPUs (AMD EPYC, Intel Xeon).", "rev-vdW-DF2 force constants of an adsorbate by finite differences in the DFT code (88 atoms): 459 s on 16 vCPUs (AMD EPYC)."]}